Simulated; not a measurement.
{"formula": "Ca2Mg5Ag5", "space_group": "Pmmm", "property": "Bader charges", "method": {"name": "r²SCAN, with Bader's analysis of the density", "program": "our DFT code", "known_error": "In our tests on over 100 crystals, our DFT code's and VASP's mean charges of an element differed by 0.01 e in the median, and by about 0.3 e at most, in perchlorates, where our DFT code's match a calculation with all the electrons."}, "notes": ["Sites are numbered by element in the order of the structure's list, and are given only where an element's atoms differ by 0.05 e or more.", "A Bader charge is not an oxidation state: in a salt it's usually smaller, and in an alloy it also counts how the atoms share the space.", "Our own script averages the atoms' charges, and gives any maximum of the density on a bond between two like atoms of a non-metal or metalloid to those atoms.", "Electrons between the atoms, as in an electride, count as an atom's unless the density has a maximum there."], "structure": {"cell": {"a": 4.578, "b": 5.903, "c": 9.895}, "sites": [["Ca", "1a", 0, 0, 0], ["Ca", "1g", 0, 0.5, 0.5], ["Mg", "1d", 0.5, 0, 0.5], ["Mg", "4v", 0.5, 0.2505, 0.2395], ["Ag", "1f", 0.5, 0.5, 0], ["Ag", "2q", 0, 0, 0.3312], ["Ag", "2r", 0, 0.5, 0.1678]], "relaxed_in": "r²SCAN", "starting_structure": "a calculated one from the Alexandria database"}, "values": {"mean_charges_e": {"Ca": 1.4, "Mg": 1.26, "Ag": -1.81}, "charges_of_unlike_sites_e": {"Mg1": 1.17, "Mg2": 1.28, "Ag1": -1.32, "Ag2": -2.5, "Ag3": -1.38}, "mean_basin_volumes_Å3": {"Ca": 16.5, "Mg": 10.4, "Ag": 36.5}}, "ground_state": {"method": "r²SCAN", "program": "our DFT code", "energy_above_hull_meV_per_atom": 46, "magnetic_order": "none"}, "run_times": {"this_property": ["Our DFT code, r²SCAN single point with Bader charges (12 atoms, 336 k-points): 13 s on 16 vCPUs (AMD EPYC)."]}}